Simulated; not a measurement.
{"formula": "MgTeO4", "space_group": "P2/c", "property": "point defect", "of": {"defect": "F on O's site", "site": ["O", "4g", 0.24, 0.1229, 0.5949]}, "method": {"name": "r²SCAN supercell at one k-point, searched from several starting structures in PBEsol, corrected for its size, and set against HSE06's band edges", "program": "VASP 6.6.1, with our DFT code for the band edges and the permittivity, and pydefect 0.10.1 for the correction"}, "notes": ["Charges from +1 to −1 were calculated, in a supercell of 96 atoms whose images lie 10.9 Å apart. There, at one mean-value k-point, away from Γ, VASP relaxed twelve defect structures with PBEsol, and then, with r²SCAN, the best at each charge that the defect held. A relaxation stops, often at its first step in the second functional, once it is predicted to gain under 4 meV more in the first or 8 meV in the second, and that gain is counted. One that runs out of steps may have up to 50 meV left. The size correction (after Kumagai and Oba) uses a static permittivity of 8.5 to 11.0 by axis. Of two sites it is on the one that is lowest at a charge of +1, by 0.50 eV in PBEsol. Its other charges were started only there, and on another site its levels may differ.", "The remaining notes are on the crystal's structure and ground state.", "The gap in r²SCAN is typically 20 to 30% too narrow, by our tests."], "caution": "Some of these results are doubtful; see the notes after them.", "values": {"host_band_gap_eV": 3.62, "stable_charges": null, "transition_levels": [{"charges": "+1/0", "above_valence_band_eV": null, "below_conduction_band_eV": null}, {"charges": "0/-1", "above_valence_band_eV": null, "below_conduction_band_eV": null}], "formation_energy_with_fermi_level_at_valence_band_top_eV": {"+1": -1.43, "0": null, "-1": 4.24}, "formation_energy_with_fermi_level_in_mid_gap_eV": null, "growth_for_these_energies": {"chemical_potentials_from_elements_at_0_K_eV": {"F": -3.06, "O": -0.98}, "in_equilibrium_with": ["solid MgF₂ from the Materials Project", "solid Mg₃TeO₆ from the Materials Project", "solid Mg₂Te₃O₈ from the Materials Project"]}, "unpaired_electrons": {"+1": 0, "0": 1, "-1": 0}}, "structure": {"cell": {"a": 4.689, "b": 5.599, "c": 5.038, "beta": 93.11}, "sites": [["Mg", "2e", 0, 0.1525, 0.25], ["Te", "2f", 0.5, 0.6662, 0.25], ["O", "4g", 0.24, 0.1229, 0.5949], ["O", "4g", 0.2818, 0.395, 0.0665]], "relaxed_in": "r²SCAN", "starting_structure": "a calculated one from the Materials Project"}, "ground_state": {"method": "r²SCAN", "program": "our DFT code", "energy_above_hull_meV_per_atom": 0, "magnetic_order": "none"}, "notes_on_the_results": {"notes": ["Aligned by the mean electrostatic potential, HSE06's valence-band top lies 0.88 eV below r²SCAN's, and its conduction-band bottom 0.30 eV above r²SCAN's, whose gap is 2.43 eV with the supercell's settings. These values leave out spin–orbit coupling, which hardly changes the ground state's gap. Unless it is said below, a deep level stays put while those edges move, so its depth changes by that edge's shift.", "The charges' crossing (+1/−1) lies 2.84 eV above the valence-band top.", "At a charge of +1, it has 1 Te at 2.00 Å and 2 Mg at 2.11 to 2.25 Å, where O had 1 Te at 1.84 Å and 2 Mg at 2.02 to 2.09 Å. At a charge of −1, it has 2 Mg at 1.88 to 1.92 Å, where O had 1 Te at 1.84 Å and 2 Mg at 2.02 to 2.09 Å (of which 1 Te is now 2.36 Å away), and lies 0.4 Å off the site. At a charge of 0 the defect has the localised electron. 28% of its orbital is on one Te, with 47% in all on four O and 10% on one F nearby. The Te's 5 bonds to O, of 1.82 to 1.97 Å, lengthen by between 0.04 and 0.15 Å, and its bond to F, of 2.00 Å, lengthens by 0.21 Å.", "By these energies the crystal can't form from O₂ at 1000 K and 1 bar (−1.10 eV for O), so the growth that needs the least of that gas is taken, whether or not it is the best.", "The following capture's numbers are only for information, and aren't settled, since the energy of one of its two charges isn't. At a charge of 0 the defect can capture a hole from the valence-band top, which frees 2.28 eV. The atoms then move, by 2.1 amu^½ Å in mass-weighted distance, and give 1.34 eV to phonons, so the emission peaks at 0.94 eV. Of that relaxation, 0.31 eV is the correction for the cell's size, mostly for the ions' polarisation beyond it. The motion and its forces are only those within the cell. By the forces that set off that motion, the phonons' mean energy is 59 meV, and so the Huang–Rhys factor is 23. That makes the band 0.66 eV wide at half its height in the cold, and 0.73 eV at 300 K. The two states' parabolas cross 0.17 eV up, which is the classical barrier to capture without light. Any error in HSE06's gap passes into these energies.", "At a charge of 0 the electron is loosely trapped. In our tests such ones came out up to 1.1 eV deeper than in HSE06, so that charge's energy and levels aren't settled. That charge may be the lowest in mid-gap, so the energy there isn't settled.", "These numbers aren't settled, and are only for information. The charges that came out stable are +1, 0 and −1. With the Fermi level at the valence-band top, the formation energy came out at 0.85 eV at a charge of 0. A localised carrier's energy is from an orbital of the distorted cell without it, and moves with its band edge from r²SCAN to HSE06. Counted from the valence-band top, the runs put the level (+1/0) at 2.28 eV and the level (0/−1) at 3.39 eV. In mid-gap the formation energy came out at 0.38 eV.", "With the Fermi level less than 1.43 eV above the valence-band top its energy is below zero, so it would form until it had pushed the Fermi level back.", "Only the nearest neighbours are listed, so longer bonds may be left out. HSE06 often makes so wide a gap too narrow, by a few tenths of an eV or, in the widest, by over 2 eV, so levels may lie further from one edge or both than is given, and one just inside the true gap may be missed. The edges' error also passes into the formation energies of charged states, and of those with a shallow or localised carrier."], "on_the_method": {"known_error": "Twenty donors' levels were 0.15 eV from measured ones on average, but the seven deeper than 0.1 eV were 0.4 off and the worst 1.4; formation energies were 0.5 eV off for Schottky and Frenkel pairs, nearly all in halides, and a like calculation of neutral oxygen vacancies was 0.8 eV off."}}, "run_times": {"this_property": ["Our DFT code, r²SCAN single point (12 atoms, 72 k-points): 8 s on 4 vCPUs (Intel Xeon Platinum 8488C).", "Our DFT code, HSE06 single point with band energies (12 atoms, 72 k-points, bands at 1 k-point): 50 s on 16 vCPUs (Intel Xeon).", "Our DFT code, r²SCAN single point with band energies (12 atoms, 160 k-points, bands at 4 k-points): 12 s on 4 vCPUs (Intel Xeon).", "Our DFT code, r²SCAN DFPT Γ-point phonons, permittivity and Born charges with their ground state (12 atoms, 108 k-points, further k-points of its own for the field's response): 76 s on 4 vCPUs (AMD EPYC).", "pydefect, finite-size charge corrections, 14 runs: 2 to 3 s each on 4 vCPUs, summing to 40 s.", "Its runs, timed or not, include those on the perfect crystal, and any on an element, but not those behind its hull of competing phases."]}}